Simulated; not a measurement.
{"formula": "Ba2BiInSe5", "space_group": "Cmc2_1", "property": "electronic permittivity and Born charges", "method": {"name": "HSE06 perturbation theory, with the ions held, on the structure from r²SCAN+rVV10", "program": "dft", "known_error": "In our tests of HSE06 on 19 crystals without moments, the electronic permittivity was typically 2% from the measured one, and at worst 35% too low."}, "notes": ["Those differ slightly, which adds to the error of any difference between the runs, and can by itself fail a check.", "The indices and the reflectance, at normal incidence, hold well below the gap and above the vibrations, and the polarisability is by Clausius and Mossotti's relation. A single permittivity is a mean over directions, and the single index and the reflectance follow from the mean electronic permittivity. The principal indices are listed lowest first, and the birefringence is their spread.", "Tensors have x along a and y in the plane of a and b, and a Born tensor is that of the atom at its site's listed position, with a row for each direction of the field. An element's sites are numbered in the structure's order.", "The structure's stability wasn't tested in HSE06.", "The values leave out spin–orbit coupling."], "caution": "Some of these results are doubtful; see the notes after them.", "structure": {"cell": {"a": 4.325, "b": 19.093, "c": 13.23}, "sites": [["Ba", "4a", 0, 0.1134, 0], ["Ba", "4a", 0, 0.129, 0.3735], ["Bi", "4a", 0, 0.2163, 0.6632], ["In", "4a", 0, 0.442, 0.2438], ["Se", "4a", 0, 0.045, 0.6322], ["Se", "4a", 0, 0.2847, 0.0177], ["Se", "4a", 0, 0.3125, 0.32], ["Se", "4a", 0, 0.3585, 0.6843], ["Se", "4a", 0, 0.4957, 0.914]], "relaxed_in": "r²SCAN+rVV10", "starting_structure": "a measured one from the Crystallography Open Database"}, "values": {"electronic_permittivity": 7.2, "refractive_index": 2.68, "principal_refractive_indices": [2.593, 2.595, 2.851], "birefringence": 0.258, "reflectance_below_the_gap": 0.209, "electronic_polarisability_Å3_per_formula_unit": 43.9, "electronic_permittivity_tensor": [[8.13, 0, 0], [0, 6.73, 0], [0, 0, 6.73]], "born_charges_e": [{"site": "Ba1", "mean": 2.81, "tensor": [[2.5, 0, 0], [0, 2.93, 0.37], [0, 0.21, 3.01]]}, {"site": "Ba2", "mean": 2.86, "tensor": [[2.73, 0, 0], [0, 2.85, -0.5], [0, 0.16, 2.99]]}, {"site": "Bi", "mean": 4.39, "tensor": [[6.56, 0, 0], [0, 3.67, -0.24], [0, -0.11, 2.94]]}, {"site": "In", "mean": 2.77, "tensor": [[3.04, 0, 0], [0, 2.98, 0.27], [0, 0.51, 2.3]]}, {"site": "Se1", "mean": -2.34, "tensor": [[-2.75, 0, 0], [0, -2.67, -0.16], [0, -0.09, -1.61]]}, {"site": "Se2", "mean": -2.88, "tensor": [[-4.52, 0, 0], [0, -1.48, 0.07], [0, 0.27, -2.64]]}, {"site": "Se3", "mean": -2.98, "tensor": [[-3.72, 0, 0], [0, -2.48, -0.25], [0, -0.44, -2.72]]}, {"site": "Se4", "mean": -2.34, "tensor": [[-1.84, 0, 0], [0, -3.05, -0.09], [0, -0.1, -2.13]]}, {"site": "Se5", "mean": -2.29, "tensor": [[-2.0, 0, 0], [0, -2.74, 0.08], [0, 0.3, -2.14]]}]}, "ground_state": {"method": "r²SCAN+rVV10", "program": "dft", "energy_above_hull_meV_per_atom": 0, "magnetic_order": "none"}, "notes_on_the_results": {"notes": ["The field's first k-mesh was too coarse, so HSE06's response is from a finer one.", "Where the gap without exact exchange is narrow or closed, as it is here, HSE06's electronic permittivity can be far off. In our test on PbS, as HSE06 relaxed it, it was 24% too low.", "The remaining notes are on the crystal's structure and ground state.", "Spin–orbit coupling narrows the gap in r²SCAN+rVV10 little, if at all. In our tests on such compounds of Pb, Bi or Po, that gap was typically 20 to 30% narrower than HSE06's, which may itself be too wide."]}, "run_times": {"this_property": ["HSE06 single point (18 atoms, 10 k-points): 37 s on 16 vCPUs (AMD EPYC).", "HSE06 DFPT permittivity and Born charges with their ground state (18 atoms, 10 k-points): 17 min on 32 vCPUs (AMD EPYC).", "r²SCAN DFPT permittivity and Born charges with their ground state (18 atoms, 10 k-points): 2.0 min on 16 vCPUs (AMD EPYC).", "r²SCAN DFPT permittivity and Born charges with their ground state (18 atoms, 40 k-points, further k-points of its own for the field's response): 96 s on 16 vCPUs (AMD EPYC).", "HSE06 DFPT permittivity and Born charges with their ground state (18 atoms, 60 k-points, further k-points of its own for the field's response): 12 min on 32 vCPUs (AMD EPYC).", "Together these used 17 vCPU-hours."]}}